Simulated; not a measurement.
{"formula": "AuGe3Te4", "space_group": "Imm2", "property": "optical response and colour of a metal", "method": {"name": "r²SCAN+rVV10", "program": "dft", "known_error": "In our tests on 21 metals, its reflectance near 633 nm missed the measured one by 4 percentage points in the median, but by 19 to 28 in copper, TiN and AuAl₂, and in an earlier test by 38 in VN."}, "notes": ["The spectrum is that of independent particles, without local fields or spin–orbit coupling. The free electrons' damping isn't calculated, but taken as 0.1 eV. The transitions between bands are smeared by 0.1 eV, and their lifetimes, which would smooth peaks and dips, are left out.", "A reflectance is a flat surface's at normal incidence, and the colour is that of its mirror reflection in daylight. They and ε are means over polarisations. The film is free-standing and has that mean ε, and the sunlight is AM1.5G. The sphere is far smaller than the wavelength, and a value for a range is a mean over photon energy.", "The lowest plasmon is taken as the first energy at which ε₁ rises through zero with an ε₂ under 2, or under 5 if that zero is sharp. The strongest peak of energy loss can lie far higher. Over 8 eV ε₁ often grazes zero, so the plasmon can be many eV wide, and another zero could have counted. Its energy hasn't been tested against measurement."], "values": {"unscreened_plasma_energy_of_free_electrons_eV": 4.63, "least_unscreened_plasma_energy_over_polarisations_eV": 3.43, "polarisation_of_plasmon_and_onset": "along b", "lowest_plasmon_eV": 16.91, "interband_onset_eV": null, "reflectance_percent": {"450 nm": 75, "550 nm": 75, "633 nm": 76, "650 nm": 76}, "permittivity_at_633_nm": {"ε1": -25, "ε2": 39}, "interband_ε2": {"0.5 eV": 52, "0.75 eV": 65, "1 eV": 62, "1.25 eV": 75, "1.5 eV": 68, "2 eV": 36, "3 eV": 13, "5 eV": 3.0}, "plasmonic_quality_−ε1/ε2_at_633_nm": 0.64, "colour_CIELAB": {"L*": 90, "a*": 0, "b*": 0, "C*": 0}, "sunlight_absorbed_by_an_opaque_piece_percent": 26, "daylight_through_a_10_nm_film_percent": 11, "width_of_hyperbolic_range_eV": 0.0, "absorption_of_a_small_sphere_in_water_um2_per_um3": {"400 to 700 nm": 7.9, "700 to 1350 nm": 2.0}, "mean_interband_ε2_from_800_to_2500_nm": 65}, "structure": {"cell": {"a": 5.839, "b": 11.759, "c": 5.867}, "sites": [["Au", "2a", 0, 0, 0], ["Ge", "2b", 0, 0.5, 0.0098], ["Ge", "4d", 0, 0.25, 0.513], ["Te", "2a", 0, 0, 0.4959], ["Te", "2b", 0, 0.5, 0.489], ["Te", "4d", 0, 0.2499, 0.9872]], "relaxed_in": "r²SCAN+rVV10", "starting_structure": "a calculated one from the Alexandria database"}, "ground_state": {"method": "r²SCAN+rVV10", "program": "dft", "energy_above_hull_meV_per_atom": 59, "magnetic_order": "none"}, "notes_on_the_results": {"notes": ["The free electrons' plasma energy is 4.63 eV (3.8 along a, 6.2 along b and 3.4 along c). The plasmon is given for light polarised along b, where the crystal conducts best. That polarisation's ε₁ first rises through zero at 1.02 eV, but with an ε₂ of 34 that is too damped to count as a plasmon. The lowest zero that is sharp, or has little loss, is the plasmon at 16.91 eV.", "Up to 8 eV, the mean ε₂ of the transitions between bands has local peaks of 76 at 1.3 eV and 4.6 at 6.9 eV. For light polarised along b, the ε₂ of the transitions between bands is already over 1 at 0.3 eV, the lowest energy that is looked at, so no onset is given. A clear window, in which it stays under 1 just above the plasmon, is looked for only where the plasmon lies under 5 eV.", "At 633 nm, depending on the polarisation, it reflects 77% along a, 78% along b and 74% along c, a contrast of 4 points.", "The absorption of a small sphere of it in water has no strong, clear peak between 0.5 and 5 eV, but rises to 179 μm² per μm³ by 5 eV. The sphere's plasmon needs ε₁ near −3.5 and a small ε₂.", "From 0.36 eV to 1.02 eV, ε₁ is negative for one polarisation and positive for another, and that is the widest of several such stretches. But to count as hyperbolic it has to be larger in size than ε₂ in both, and no such range is 0.05 eV wide. Within that stretch it comes nearest at 0.61 eV, where ε is 45 + 75i along a, −42 + 69i along b and 24 + 42i along c."]}, "run_times": {"this_property": ["r²SCAN+rVV10 single point with independent-particle optics (8 atoms, 288 k-points, 144-point k-mesh for the optics, 120 bands, k·p interpolation between the k-points): 72 s on 4 vCPUs (Intel Xeon)."]}}